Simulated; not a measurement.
{"formula": "Li2Ni(PO4)F", "space_group": "Pnma", "property": "relaxed structure and formation energy", "method": {"name": "r²SCAN+U (U = 2.4 eV on Ni)", "program": "dft", "known_error": "On oxides and halides with a U in our tests, it missed measured formation enthalpies by 0.03 eV per atom and volumes by 1% on average. Its competing phases and elements may have used any of our builds. Put on one zero, their energies agreed within 0.13 meV per atom in nine of ten, but about one magnetic run in fifty ended in another state."}, "notes": ["A learned potential took the relaxation's first steps, and DFT finished it. No distortion of lower symmetry was looked for, except any that an order of spins or orbitals brings, so the crystal may be unstable against one.", "The hull is built from a list of measured and predicted phases of these elements, in the same method. Most of those were relaxed by a learned potential and then loosely by DFT, which in a few left the potential's cell as it was.", "The energies of the metals with a U, and of O₂, F₂ and Cl₂, each have a shift that is fitted to measured formation enthalpies.", "In our tests on fluorides of Cr and Co, the method favoured the metal's higher valence by about 0.2 eV per metal atom, which bears on the energy above the hull.", "A label such as Li1 counts that element's sites, in the structure's order.", "The formation energy is relative to bcc Li, Ni's fitted energy, black P (measured enthalpies usually start from red P or else from white P, which lies higher), O₂'s fitted energy and F₂'s fitted energy.", "In our tests on oxides of divalent Mn or Ni, the gap in r²SCAN with a U was mostly too narrow, by up to 1.8 eV.", "r²SCAN+U can choose the wrong magnetic order, or give one to a crystal that really has none."], "caution": "Some of these results are doubtful; see the notes after them.", "values": {"formation_energy_eV_per_atom": -2.472, "energy_above_hull_meV_per_atom": 0, "band_gap_eV": 4.11, "gap_is_direct": false, "least_direct_gap_eV": 4.18, "density_g_per_cm3": 3.49, "volume_Å3_per_atom": 9.85, "magnetic_order": "ferrimagnetic", "kind_of_order_is_decided_in_this_method": true, "net_moment_μB_per_formula_unit": 0.0, "dimensions_of_bonding": 3, "is_polar": false, "nearest_neighbours_Å": {"P–O": 1.53, "Li–F": 1.85, "Li–O": 1.97, "Ni–O": 2.01}, "neighbours": {"Li1": "2 F at 1.85 and 2.43 Å and 4 O (2 at 1.97, 1 at 2.07 and 1 at 2.34 Å) [LiF₂O₄ octahedron, uneven bonds, angles 63 to 118°]", "Li2": "1 F at 1.89 Å and 4 O (1 at 2.04, 2 at 2.06 and 1 at 2.14 Å)", "Li3": "4 O at 2.00 to 2.15 Å and 1 F at 2.46 Å [1 more F at 2.76 Å]", "Ni1 and Ni2": "4 O at 2.01 to 2.06 Å and 2 F at 2.08 Å [NiO₄F₂ octahedron, angles 75 to 105°]", "P1 and P2": "4 O at 1.53 to 1.55 Å", "O1 and O2": "1 P at 1.53 to 1.54 Å and 3 Li at 2.00 to 2.11 Å", "O3 and O4": "1 P at 1.55 Å, 2 Ni at 2.04 to 2.06 Å and 1 Li at 2.14 to 2.34 Å", "O5 and O6": "1 P at 1.54 to 1.55 Å, 2 Li at 1.97 to 2.15 Å and 1 Ni at 2.01 to 2.02 Å", "F1": "4 Li (1 at 1.89, 1 at 2.43 and 2 at 2.46 Å) and 2 Ni at 2.08 Å", "F2": "1 Li at 1.85 Å and 2 Ni at 2.08 Å"}, "shortest_distances_of_other_pairs_Å": {"Li–Li": 2.77, "Li–Ni": 2.93, "Ni–Ni": 3.14}, "lowest_mixture_of_other_formulas": [{"formula": "LiNiPO4", "space_group": "Pnma", "share_of_atoms": 0.778, "formation_energy_eV_per_atom": -2.264, "structure_is_from": "the Materials Project"}, {"formula": "LiF", "space_group": "Fm-3m", "share_of_atoms": 0.222, "formation_energy_eV_per_atom": -3.182, "structure_is_from": "the Materials Project"}], "energy_above_that_mixture_meV_per_atom": -4}, "structure": {"cell": {"a": 10.437, "b": 6.281, "c": 10.816}, "sites": [["Li", "4c", 0.0266, 0.25, 0.2273], ["Li", "4c", 0.2717, 0.25, 0.9185], ["Li", "8d", 0.2384, 0.0051, 0.1675], ["Ni", "4a", 0, 0, 0], ["Ni", "4b", 0, 0, 0.5], ["P", "4c", 0.0219, 0.25, 0.7561], ["P", "4c", 0.2435, 0.25, 0.4216], ["O", "4c", 0.1693, 0.25, 0.7573], ["O", "4c", 0.2159, 0.25, 0.2829], ["O", "4c", 0.3898, 0.25, 0.4441], ["O", "4c", 0.4723, 0.25, 0.8791], ["O", "8d", 0.0357, 0.5523, 0.1804], ["O", "8d", 0.1902, 0.0491, 0.4862], ["F", "4c", 0.128, 0.25, 0.0252], ["F", "4c", 0.4521, 0.25, 0.1173]], "relaxed_in": "r²SCAN+U (U = 2.4 eV on Ni)", "before_relaxation": {"source": "a calculated one from the Materials Project", "space_group": "Pnma", "cell": {"a": 10.376, "b": 6.266, "c": 10.758}, "sites": [["Li", "4c", 0.0258, 0.25, 0.226], ["Li", "4c", 0.2729, 0.25, 0.9182], ["Li", "8d", 0.2377, 0.0071, 0.1667], ["Ni", "4a", 0, 0, 0], ["Ni", "4b", 0, 0, 0.5], ["P", "4c", 0.0226, 0.25, 0.7557], ["P", "4c", 0.2436, 0.25, 0.4215], ["O", "4c", 0.1704, 0.25, 0.7567], ["O", "4c", 0.216, 0.25, 0.2825], ["O", "4c", 0.3905, 0.25, 0.4442], ["O", "4c", 0.4723, 0.25, 0.8798], ["O", "8d", 0.0352, 0.5522, 0.1807], ["O", "8d", 0.1905, 0.049, 0.4862], ["F", "4c", 0.1287, 0.25, 0.0265], ["F", "4c", 0.4512, 0.25, 0.1176]]}}, "notes_on_the_results": {"notes": ["Through its 4 O and 2 F, Li1 shares faces with 2 Li and 2 Ni, and corners with 1 Li (Li–F–Li 153°), 2 Ni and 4 P. Through its 4 O and 1 F, Li2 shares edges with 2 Li and 2 Ni, and corners with 3 Li (Li–O/F–Li 99 to 153°), 2 Ni and 4 P. Through its 4 O and 1 F, Li3 shares a face with 1 Li, edges with 2 Li and 1 Ni, and corners with 2 Li (Li–O–Li 99°), 2 Ni and 4 P. Through its 4 O and 2 F, Ni1 shares faces with 2 Li, edges with 2 Li and 2 Ni, and corners with 4 Li and 4 P. Through its 4 O and 2 F, Ni2 shares edges with 2 Li and 2 Ni, and corners with 4 Li and 4 P. Through its 4 O, each P shares corners with 8 Li and 4 Ni.", "Learned potentials relaxed some other structures of this formula and put them higher, and DFT didn't calculate them, so one may still be lower. The nearest is in space group P1, and is estimated to lie about 35 meV per atom higher.", "The relaxed crystal is itself among the listed phases, one from the Materials Project, and the Materials Project or the COD lists a sample in its space group.", "Its opposed Ni moments are equal, as in an antiferromagnet, and it counts as ferrimagnetic only because no symmetry relates their sites.", "Occupations of the d shells' natural orbitals, out of 1 for each spin, with U = 2.4 eV on Ni: Ni1, majority 1.00 × 4, 0.99 and minority 1.00 × 3, 0.15, 0.10; Ni2, majority 1.00 × 4, 0.99 and minority 1.00 × 3, 0.14, 0.10.", "The band gap runs from the top of the valence bands at the zone-boundary point k = (0.5, 0, 0.5) in the spin of the positive moments to the bottom of the conduction bands at Γ in the other. The least direct gap within one spin lies at the zone-boundary point k = (0.5, 0, 0.5). Here k is in the reciprocal axes of the conventional cell."]}, "run_times": {"relaxation_and_ground_state": ["The learned potential PET-OMat, first guess at the structure, which DFT may not use (72 atoms): 20 s on 4 vCPUs (AMD EPYC).", "r²SCAN+U single point, 55 runs: from 13 s (72 atoms, 16 k-points, light settings) to 49 s (144 atoms, 8 k-points, spin-polarised, light settings) on 16 vCPUs, summing to 25 min.", "r²SCAN+U relaxation (72 atoms, 16 k-points, spin-polarised, 5 steps): 35 s on 16 vCPUs (AMD EPYC).", "r²SCAN+U single point with band energies, 3 runs (72 atoms, 54 k-points, spin-polarised): from 56 s (bands at 19 k-points) to 2.3 min (bands at 48 k-points) on 16 vCPUs (AMD EPYC), summing to 4.3 min.", "Together these used 8.0 vCPU-hours."]}}